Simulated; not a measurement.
{"formula": "CeHg2In3Cl6", "space_group": "C2/m", "property": "plasma frequency and Fermi velocity", "method": {"name": "r²SCAN+U (U = 1 eV on Ce)", "program": "The DFT code and BoltzTraP2 26.3.1", "known_error": "In our tests on 28 metals, its plasma frequencies missed the measured ones by 13% in the median and were mostly too high, most of all in the magnets Fe and FeSn, at 1.7 and 2.6 times the measured."}, "notes": ["These figures depend on the U, and this method can leave a real Mott insulator metallic.", "These are the figures of the magnetic order that is given, and can change much with that order.", "Where Ce's 4f states lie at the Fermi level, their correlation can make the real velocity and plasma frequency far lower.", "The remaining notes are on the crystal's structure and ground state.", "The ground state's two gaps alone don't show whether spin–orbit coupling has inverted the bands.", "r²SCAN+U can choose the wrong magnetic order, or give one to a crystal that really has none."], "caution": "Some of these results are doubtful; see the notes after them.", "structure": {"cell": {"a": 15.646, "b": 7.92, "c": 6.414, "beta": 88.33}, "sites": [["Ce", "2a", 0, 0, 0], ["Hg", "4i", 0.3538, 0, 0.7645], ["In", "2d", 0, 0.5, 0.5], ["In", "4e", 0.25, 0.25, 0], ["Cl", "4i", 0.1419, 0, 0.2493], ["Cl", "8j", 0.0849, 0.25, 0.7711]], "relaxed_in": "r²SCAN+U (U = 1 eV on Ce)", "starting_structure": "a calculated one from the Alexandria database"}, "values": {"plasma_frequency_eV": null, "rms_fermi_velocity_1e5_m_per_s": null, "resistivity_times_mean_free_path_1e-16_ohm_m2": null, "spin_polarisation_of_current_percent": null}, "ground_state": {"method": "r²SCAN+U", "program": "dft", "energy_above_hull_meV_per_atom": 71, "magnetic_order": "ferromagnetic", "kind_of_order_is_decided_in_this_method": false}, "notes_on_the_results": {"notes": ["The sums over the Fermi surface are at 300 K, without spin–orbit coupling. The plasma frequency is Drude's, unscreened. All electrons are taken to have one mean free path λ, which isn't calculated. Correlations that make electrons heavier are left out. The figures below failed a check, so they are only a guide, and aren't given as values.", "The plasma frequency is 0.76 eV at 17° from [10−1], 0.40 along b and 0.11 at 28° from [101], with a root mean square of 0.50. The root-mean-square velocity is 5.46 × 10⁵ m/s.", "The resistivity times λ is 562 × 10⁻¹⁶ Ω m² at 18° from [10−1], 1400 along b and 18000 at 28° from [101], with a harmonic mean of 1200. A product of over 999 isn't given as a value, since it is only rough, and the k-mesh's noise can make it far too low.", "The mean plasma frequency is 0.35 eV for the majority spin and 0.35 eV for the minority spin, which add in squares. In these sums the two spins have 0.01 and 0.01 states per eV and atom, with root-mean-square velocities of 5.46 and 5.46 × 10⁵ m/s. With one relaxation time, the current's spin polarisation is 0%.", "With under 0.02 states per eV and atom at the Fermi level the sums are unsure, since the k-meshes may miss or misjudge such small pockets of carriers.", "These figures aren't settled: between the two densest k-meshes that were used, the lowest, the middle and the highest plasma frequency differ by 0.03, 0.05 and 0.13 eV, and their root mean square by 16%.", "A plasma frequency under 0.2 eV may be mostly the k-mesh's noise.", "These figures fail our check of the slopes at some points, where the interpolated ones are about 24% too shallow.", "The remaining notes are on the crystal's structure and ground state.", "The magnetic order is undecided, since the lowest states are too close to rank with confidence.", "The crystal comes out as a metal with its U, which suits insulators: a U favours moments, and an order of charges or orbitals that would open a gap can be missed."]}, "run_times": {"this_property": ["r²SCAN+U single point with band energies, 25 runs (12 atoms, 384 k-points, spin-polarised): from 2.5 min (bands at 320 k-points) to 12 min (bands at 777 k-points) on 16 vCPUs, summing to 2.5 h.", "BoltzTraP2, band interpolation and Boltzmann transport, 5 runs (12 atoms, 4 bands): from 3 s (57 irreducible k-points) to 56 s (3,013 irreducible k-points) on 4 vCPUs (AMD EPYC), summing to 75 s.", "BoltzTraP2, band interpolation and Boltzmann transport (12 atoms, 4 bands, 8,539 irreducible k-points): 3.0 min on 32 vCPUs (Intel Xeon).", "Together these used 41 vCPU-hours."]}}